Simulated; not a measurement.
{"reaction": "Sn(OiPr)4 → SnH(OiPr)3 + Me2CO", "what": "β-Hydride elimination from OiPr in tetraisopropoxotin, in the gas", "ligands": {"OiPr": "isopropoxo"}, "about": "Each species is calculated as one uncharged molecule in vacuum, in its lowest form found, whatever its form in a real solid, liquid or vapour. Molecules are chosen to fill series, and some have never been made.", "series": ["β-Hydride elimination from OiPr in M(OiPr)4, in the gas", "β-Hydride elimination from X in SnX4, in the gas", "β-Hydride elimination from OiPr in Sn(OiPr)Z3, in the gas"], "method": {"program": "The DFT code, in Gaussian basis sets, with all electrons and scalar relativity (X2C).", "structures": "Shapes, conformers and spins were searched with the learned potential OrbMol-v2. The lowest few of each spin were then relaxed in PBE0-D3(BJ), which also gave the harmonic vibrations. That used x2c-TZVPPall on C and H, and the energies' basis on other atoms.", "energies": "Single points on those structures, each with a search for lower electronic states, in x2c-TZVPPall (quadruple zeta from K on) with added diffuse functions, and with no counterpoise correction. Open shells are unrestricted, and so is a singlet where that lowers it. Each species has the spin that is lowest in ωB97M-V, which is the main method. ωB97M(2) is a double hybrid.", "thermal_terms": "An ideal gas at 1 bar, of rigid rotors with PBE0-D3(BJ)'s unscaled harmonic vibrations. The entropy of modes under about 100 cm⁻¹ is damped by Grimme's formula. Only one conformer counts, so entropies and free energies of floppy molecules are rough. All the methods share these terms, and the spin–orbit shift.", "charges_and_bond_orders": "Intrinsic charges and spin populations come from the DFT code's own form of intrinsic atomic orbitals, and bond orders are Wiberg–Mayer indices in similar orbitals.", "spin_orbit_coupling": "Its shift is that of self-consistent two-component PBE0, in a triple-zeta basis with spin–orbit core potentials on heavy atoms. A light degenerate radical has its first-order lowering instead, and a free F, Cl or Br atom has its hydride's shift plus that lowering (an atom's from the DFT code's built-in PBE atom)."}, "check_against_measurements": "This kind of step is unchecked, as the check had no such case. On 16 measured enthalpies of reductive elimination (of H2, CH4, SiH4 or a halogen, mostly from groups 13 and 14), ωB97M-V is off by a mean of 11 kJ/mol (3.7%), and passes the marks that were set beforehand.", "check_of_the_search": "Of 139 random reactions that were searched again, with 2.5 times the effort and other random starts, 0 of 263 species and 2 of 32 saddles came out over 4 kJ/mol lower. The largest fall in a barrier was 41 kJ/mol (13%). The reaction enthalpies moved by a mean of 0.1 kJ/mol (0.04%). That leaves out 1 whose repeat hadn't ended.", "products_less_reactants": {"enthalpy_at_298_K_kJ_per_mol": {"ωB97M-V": 81.4, "PBE0-D3(BJ)": 82.3, "r²SCAN-D4": 84.0, "ωB97M(2)": 82.0}, "agreement": "The 4 values agree on its sign. They span 3 kJ/mol, or 3% of ωB97M-V's.", "its_parts_kJ_per_mol": {"ωB97M-V electronic energy": 100.4, "spin–orbit shift": -0.2, "PBE0-D3(BJ) zero-point energy": -21.7, "heating to 298 K": 2.9}, "PBE0-D3(BJ)_entropy_at_298_K_J_per_mol_K": 218, "ωB97M-V_Gibbs_energy_at_1_bar_kJ_per_mol": {"298 K": 17, "500 K": -29, "700 K": -74}, "D3(BJ)_dispersion's_part_of_PBE0's_value_kJ_per_mol": 24.4}, "barrier": {"path": "One step, in the reactant's spin, in which a hydrogen moves from the ligand's β carbon to the centre, through a four-membered ring. No other mechanism was searched, and one may be faster.", "search": "It's the lowest found in 48 tries with the learned potential OrbMol-v2, refined in PBE0-D3(BJ). Only the potential's own saddle, which lies close by, was followed downhill to both sides.", "check_against_measurements": "This reaction counts as unchecked, as the check had too few cases like it. A check on 9 measured activation energies (of β-hydride elimination from alkyls of B, Al and Ga, and of the decay of SiH4, Si2H6 and GeH4) missed its marks, as only 5 gave a saddle in PBE0. With ωB97M-V added for such saddles, 9 of the same cases give one, and ωB97M-V is off by a mean of 10 kJ/mol (6.3%), and most on Si2H6, whose saddle lies under its products. Its changes between like molecules are 83% off, and too few are clear for a verdict.", "from_the_separate_reactants_to_the_saddle_without_tunnelling": {"enthalpy_at_298_K_kJ_per_mol": {"ωB97M-V": 182.3, "PBE0-D3(BJ)": 174.5, "r²SCAN-D4": 160.2, "ωB97M(2)": 181.4}, "agreement": "The 4 values agree on its sign. They span 22 kJ/mol, or 12% of ωB97M-V's.", "its_parts_kJ_per_mol": {"ωB97M-V electronic energy": 199.5, "spin–orbit shift": 0.0, "PBE0-D3(BJ) zero-point energy": -17.6, "heating to 298 K": 0.4}, "PBE0-D3(BJ)_entropy_at_298_K_J_per_mol_K": 18, "ωB97M-V_Gibbs_energy_at_1_bar_kJ_per_mol": {"298 K": 177, "500 K": 173, "700 K": 169}, "D3(BJ)_dispersion's_part_of_PBE0's_value_kJ_per_mol": 7.2}, "saddle_in_PBE0-D3(BJ)": {"imaginary_wavenumber_cm⁻¹": 728, "breaking": [{"bond": "C–H", "length_Å": 1.581, "order": 0.33}, {"bond": "Sn–O", "length_Å": 2.194, "order": 0.31}], "forming": [{"bond": "Sn–H", "length_Å": 1.862, "order": 0.42}], "moving_hydrogen's_intrinsic_charge_e": -0.16, "centre's_intrinsic_charge_e": 1.7, "atoms_Å": "Sn 0.000 0.000 0.000; C 2.539 -0.770 2.439; C 1.202 -0.114 2.258; C 0.211 -0.292 3.373; O 1.159 0.987 1.580; H 2.454 -1.796 2.795; H 3.114 -0.733 1.516; H 3.072 -0.181 3.194; H 0.594 -1.205 1.289; H 0.567 0.331 4.201; H -0.769 0.075 3.071; H 0.150 -1.324 3.714; C 0.978 -2.271 -2.657; C -0.384 -1.625 -2.495; C -1.488 -2.460 -3.114; O -0.706 -1.463 -1.124; H 1.212 -2.429 -3.712; H 1.754 -1.631 -2.233; H 0.996 -3.238 -2.149; H -0.361 -0.647 -2.993; H -1.531 -3.440 -2.634; H -1.313 -2.603 -4.183; H -2.454 -1.972 -2.983; C -2.920 1.285 -1.272; C -2.870 0.572 0.065; C -3.954 1.053 1.006; O -1.626 0.808 0.718; H -3.881 1.124 -1.765; H -2.140 0.915 -1.943; H -2.774 2.358 -1.133; H -2.998 -0.503 -0.109; H -3.838 2.122 1.198; H -4.942 0.881 0.576; H -3.894 0.525 1.959; C 0.657 3.187 -1.048; C 1.728 2.121 -1.167; C 2.631 2.349 -2.361; O 1.150 0.834 -1.337; H 0.025 3.013 -0.173; H 0.025 3.190 -1.939; H 1.106 4.177 -0.939; H 2.330 2.126 -0.252; H 2.047 2.346 -3.284; H 3.143 3.310 -2.277; H 3.382 1.560 -2.428"}}, "rates": {"method": "Transition-state theory for this one path, with no tunnelling or recrossing. It's capped where the step or its reverse would outrun the collisions of hard spheres 5 Å across. It's the forward rate alone, in the high-pressure limit, so a small molecule at a reactor's pressure can be far slower, and a surface far faster. The rates aren't checked against measurements, and an error of 10 kJ/mol changes one 8-fold at 300 °C. The methods share their entropies, whose error can be tenfold too, and isn't in the spread.", "200 °C": {"log10_of_the_rate_per_s": {"ωB97M-V": -6.2, "PBE0-D3(BJ)": -5.3, "r²SCAN-D4": -3.7, "ωB97M(2)": -6.1}, "spread_across_methods_in_powers_of_ten": 2.4, "in_ωB97M-V": {"set_by": "the saddle", "ΔH_kJ_per_mol": 182, "log10_of_the_prefactor_of_exp(−ΔH/RT)_per_s": 14.0}}, "300 °C": {"log10_of_the_rate_per_s": {"ωB97M-V": -2.5, "PBE0-D3(BJ)": -1.8, "r²SCAN-D4": -0.5, "ωB97M(2)": -2.5}, "spread_across_methods_in_powers_of_ten": 2.0, "in_ωB97M-V": {"set_by": "the saddle", "ΔH_kJ_per_mol": 182, "log10_of_the_prefactor_of_exp(−ΔH/RT)_per_s": 14.1}}, "400 °C": {"log10_of_the_rate_per_s": {"ωB97M-V": 0.0, "PBE0-D3(BJ)": 0.6, "r²SCAN-D4": 1.7, "ωB97M(2)": 0.1}, "spread_across_methods_in_powers_of_ten": 1.7, "in_ωB97M-V": {"set_by": "the saddle", "ΔH_kJ_per_mol": 182, "log10_of_the_prefactor_of_exp(−ΔH/RT)_per_s": 14.2}}}, "species": [{"species": "Sn(OiPr)4", "name": "tetraisopropoxotin", "formula": "C12H28O4Sn", "spin": "singlet", "starts_relaxed": {"by the learned potential": 88, "by DFT, until clearly higher": 2}, "in_PBE0-D3(BJ)": {"bonds_to_the_centre": [{"ligand": "OiPr", "count": 4, "distances_Å": {"Sn–O": 1.952}, "bond_order": 0.73, "relaxed_force_constant_N_per_m": 317, "ligand's_intrinsic_charge_e": -0.44}], "angles_degrees": {"O–Sn–O": [107, 108, 114]}, "centre's_charge_e": {"intrinsic": 1.76, "Bader": 2.45}, "dipole_moment_D": 0.01, "highest_filled_level_eV": -7.6, "orbital_gap_eV": 6.78, "zero_point_energy_kJ_per_mol": 1030.3, "entropy_at_298_K_J_per_mol_K": 669, "strongest_harmonic_infrared_bands_[cm⁻¹,km/mol]": [[576, 154], [998, 400], [1163, 468], [1195, 173], [3125, 198]], "atoms_Å": "Sn 0.000 0.000 0.000; C 1.645 0.549 3.178; C 1.810 -0.656 2.273; C 0.844 -1.770 2.626; O 1.706 -0.277 0.907; H 1.819 0.277 4.222; H 2.358 1.328 2.904; H 0.634 0.953 3.090; H 2.833 -1.039 2.376; H -0.190 -1.415 2.571; H 0.958 -2.614 1.943; H 1.014 -2.124 3.645; C -1.121 -1.737 -2.969; C -0.489 -2.365 -1.743; C 1.016 -2.486 -1.875; O -0.862 -1.656 -0.568; H -0.914 -2.333 -3.861; H -2.203 -1.670 -2.846; H -0.725 -0.730 -3.126; H -0.907 -3.369 -1.603; H 1.468 -1.504 -2.053; H 1.281 -3.124 -2.720; H 1.453 -2.910 -0.970; C -3.219 -0.406 1.608; C -2.613 0.894 1.116; C -3.030 1.216 -0.305; O -1.200 0.877 1.265; H -4.310 -0.359 1.585; H -2.906 -0.606 2.634; H -2.896 -1.237 0.976; H -2.948 1.709 1.769; H -2.746 0.405 -0.983; H -4.114 1.334 -0.374; H -2.559 2.138 -0.649; C 2.696 1.602 -1.801; C 1.284 2.129 -1.638; C 1.150 3.038 -0.433; O 0.351 1.058 -1.602; H 2.761 0.958 -2.679; H 2.989 1.024 -0.921; H 3.405 2.424 -1.925; H 1.014 2.700 -2.535; H 1.449 2.513 0.481; H 1.796 3.913 -0.531; H 0.121 3.380 -0.315"}}, {"species": "SnH(OiPr)3", "name": "hydridotriisopropoxotin", "formula": "C9H22O3Sn", "spin": "singlet", "starts_relaxed": {"by the learned potential": 48, "by DFT, until clearly higher": 2}, "in_PBE0-D3(BJ)": {"bonds_to_the_centre": [{"ligand": "H", "count": 1, "distances_Å": {"Sn–H": 1.693}, "bond_order": 0.89, "relaxed_force_constant_N_per_m": 233, "ligand's_intrinsic_charge_e": -0.13}, {"ligand": "OiPr", "count": 3, "distances_Å": {"Sn–O": 1.956}, "bond_order": 0.72, "relaxed_force_constant_N_per_m": 324, "ligand's_intrinsic_charge_e": -0.48}], "angles_degrees": {"H–Sn–O": [109, 110, 118], "O–Sn–O": [104, 105, 111]}, "centre's_charge_e": {"intrinsic": 1.56, "Bader": 2.2}, "dipole_moment_D": 1.29, "highest_filled_level_eV": -7.59, "orbital_gap_eV": 6.94, "zero_point_energy_kJ_per_mol": 789.1, "entropy_at_298_K_J_per_mol_K": 592, "strongest_harmonic_infrared_bands_[cm⁻¹,km/mol]": [[1001, 208], [1149, 167], [1164, 165], [3048, 94], [3132, 220]], "atoms_Å": "Sn 0.000 0.000 0.000; H -1.512 -0.496 -0.579; C 3.059 -1.996 0.486; C 2.748 -0.922 -0.538; C 3.604 -1.050 -1.780; O 1.388 -1.008 -0.939; H 4.101 -1.938 0.811; H 2.885 -2.983 0.052; H 2.418 -1.892 1.363; H 2.947 0.062 -0.083; H 3.419 -2.014 -2.259; H 4.665 -0.983 -1.532; H 3.363 -0.262 -2.495; C 0.286 2.117 -2.629; C 1.129 2.361 -1.392; C 1.410 3.833 -1.178; O 0.485 1.886 -0.221; H 0.139 1.047 -2.802; H -0.691 2.594 -2.520; H 0.772 2.523 -3.519; H 2.087 1.838 -1.520; H 1.955 4.252 -2.026; H 0.472 4.381 -1.062; H 2.004 3.978 -0.276; C 1.279 -0.398 3.972; C 0.966 0.465 2.767; C 0.322 1.780 3.158; O 0.096 -0.285 1.925; H 0.358 -0.632 4.509; H 1.744 -1.336 3.667; H 1.956 0.121 4.653; H 1.906 0.682 2.239; H -0.620 1.591 3.677; H 0.975 2.348 3.824; H 0.124 2.387 2.273"}}, {"species": "Me2CO", "name": "acetone", "formula": "C3H6O", "smiles": "CC(C)=O", "spin": "singlet"}], "run_times": ["search over shapes, conformers and spins, with the learned potential OrbMol-v2, 3 runs (10 to 45 atoms): 17 to 1,500 s each on 4 vCPUs (AMD EPYC, Intel Xeon).", "PBE0-D3(BJ) relaxations and vibrations, in the DFT code, 2 runs (35 to 45 atoms): 513 to 1,113 s each on 16 vCPUs (AMD EPYC).", "single points in four functionals, with PBE0's charges and bond orders, in the DFT code, 3 runs (35 to 45 atoms): 205 to 441 s each on 16 vCPUs (AMD EPYC).", "PBE0-D3(BJ) relaxations and vibrations, in the DFT code (10 atoms): 15 s on 4 vCPUs (AMD EPYC).", "single points in four functionals, with PBE0's charges and bond orders, in the DFT code (10 atoms): 29 s on 4 vCPUs (AMD EPYC).", "PBE0 single points without and with spin–orbit coupling, in the DFT code, 3 runs (35 to 45 atoms): 28 to 51 s each on 16 vCPUs (AMD EPYC, Intel Xeon).", "PBE0 single points without and with spin–orbit coupling, in the DFT code (10 atoms): 5 s on 4 vCPUs (AMD EPYC).", "search for the saddle point, with the learned potential OrbMol-v2 (45 atoms): 3,744 s on 4 vCPUs (AMD EPYC).", "PBE0-D3(BJ) saddle search and vibrations, in the DFT code (45 atoms): 610 s on 16 vCPUs (AMD EPYC)."]}